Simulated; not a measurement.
{"formula": "LaF3", "space_group": "P6_3/mmc", "property": "lattice thermal conductivity", "of": {"temperature_K": 300}, "method": {"name": "harmonic phonons by finite displacements in r²SCAN", "program": "Our DFT code for the forces and phonopy 4.13 for the interpolation, with our own scripts for the force constants and sums", "known_error": "In our tests of r²SCAN, 11 of 136 crystals with a measured structure had an imaginary mode, and in 7 crystals whose lowest mode was at 20i to 73i cm⁻¹, VASP's lay within 9 cm⁻¹ of it."}, "notes": ["The remaining notes are on the crystal's structure and ground state.", "A real form can lie above another if it is made at high pressure or temperature. DFT can also misrank two forms, as r²SCAN puts rutile above anatase, and hcp Co above bcc.", "The gap of a halide in r²SCAN is typically 25 to 35% too narrow, by our tests."], "caution": "Some of these results are doubtful; see the notes after them.", "structure": {"cell": {"a": 4.159, "c": 7.341}, "sites": [["La", "2c", "1/3", "2/3", 0.25], ["F", "2b", 0, 0, 0.25], ["F", "4f", "1/3", "2/3", 0.58]], "relaxed_in": "r²SCAN", "starting_structure": "a calculated one from the Open Quantum Materials Database"}, "values": {"conductivity_W_per_m_K": null}, "ground_state": {"method": "r²SCAN", "program": "our DFT code", "energy_above_hull_meV_per_atom": 19, "magnetic_order": "none"}, "notes_on_the_results": {"notes": ["No conductivity was calculated, since the Boltzmann equation needs every phonon to be real.", "There are imaginary modes at 3 of the 8 wavevectors that were calculated. The lowest calculated mode is 104i cm⁻¹ at K. It has 100% of its kinetic energy on F. F moves furthest. So the crystal would distort at 0 K, unless zero-point motion prevents it. Heat can make such a structure stable, which harmonic phonons can't show.", "The remaining notes are on the crystal's structure and ground state.", "The crystal's relaxation began in space group Cmcm with 8 atoms in the primitive cell, and ended within 0.03 Å of the higher symmetry of space group P6_3/mmc.", "The crystal lies 19 meV per atom above another structure of this formula, a measured one (COD 9017319) in space group P-3c1."]}, "run_times": {"this_property": ["Our DFT code, r²SCAN single point, 17 runs: from 4 s (8 atoms, 144 k-points) to 13 s (16 atoms, 72 k-points) on 4 vCPUs (AMD EPYC), summing to 2.9 min.", "Our DFT code, r²SCAN single point, 13 runs: from 7 s (24 atoms, 48 k-points) to 40 s (48 atoms, 24 k-points) on 16 vCPUs, summing to 3.4 min.", "Our DFT code, r²SCAN DFPT permittivity and Born charges with their ground state (8 atoms, 108 k-points, further k-points of its own for the field's response): 5 s on 16 vCPUs (AMD EPYC).", "phonopy, phonon spectrum and thermal properties from given force constants (8 atoms): 2 s on 4 vCPUs (AMD EPYC).", "phonopy, phonon density of states from given force constants (8 atoms): 1 s on 4 vCPUs (AMD EPYC).", "Together these used 68 vCPU-minutes."]}}